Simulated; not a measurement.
{"formula": "La6Ge2SeS3", "space_group": "C2/m", "property": "relaxed structure and formation energy", "method": {"name": "r²SCAN+rVV10", "program": "dft"}, "notes": ["A learned potential took the relaxation's first steps, and DFT finished it. No distortion of lower symmetry was looked for, except any that an order of spins or orbitals brings, so the crystal may be unstable against one.", "The hull is built from a list of measured and predicted phases of these elements, in the same method. Most of those were relaxed by a learned potential and then loosely by DFT, which in a few left the potential's cell as it was.", "The states at the Fermi level are averaged over about 0.1 eV.", "A label such as La1 counts that element's sites, in the structure's order.", "The formation energy is relative to double hcp La, diamond Ge, trigonal Se and orthorhombic S₈.", "Our list of phases has no other structure of this formula, so none was compared."], "structure": {"cell": {"a": 18.586, "b": 4.296, "c": 8.525, "beta": 102.57}, "sites": [["La", "4i", 0.1668, 0, 0.5835], ["La", "4i", 0.1692, 0, 0.0858], ["La", "4i", 0.499, 0, 0.7419], ["Ge", "4i", 0.3353, 0, 0.6705], ["Se", "2a", 0, 0, 0], ["S", "2c", 0, 0, 0.5], ["S", "4i", 0.3346, 0, 0.1656]], "relaxed_in": "r²SCAN+rVV10", "before_relaxation": {"source": "a calculated one from the Alexandria database", "space_group": "C2/m", "cell": {"a": 18.637, "b": 4.307, "c": 8.544, "beta": 102.6}, "sites": [["La", "4i", 0.1664, 0, 0.5841], ["La", "4i", 0.1692, 0, 0.0847], ["La", "4i", 0.4995, 0, 0.7416], ["Ge", "4i", 0.3351, 0, 0.6704], ["Se", "2a", 0, 0, 0], ["S", "2c", 0, 0, 0.5], ["S", "4i", 0.3344, 0, 0.1657]]}}, "values": {"formation_energy_eV_per_atom": -1.973, "energy_above_hull_meV_per_atom": 24, "cohesive_energy_eV_per_atom": 5.76, "band_gap_eV": 0.0, "states_at_fermi_level_per_eV_per_atom": 0.34, "unenhanced_sommerfeld_coefficient_mJ_per_K2_per_mol_of_atoms": 0.81, "density_g_per_cm3": 5.77, "volume_Å3_per_atom": 27.68, "magnetic_order": "none", "dimensions_of_bonding": 3, "is_polar": false, "nearest_neighbours_Å": {"La–Ge": 2.97, "La–S": 2.98, "La–Se": 3.07}, "neighbours": {"La1": "3 S (1 at 3.03 and 2 at 3.04 Å) and 3 Ge (2 at 3.04 and 1 at 3.06 Å)", "La2": "3 S (1 at 3.00 and 2 at 3.02 Å), 2 Ge at 3.00 Å and 1 Se at 3.07 Å [LaS₃Se, with angles of 88, 91 and 179°]", "La3": "1 Ge at 2.97 Å, 3 S (2 at 2.98 and 1 at 3.02 Å) and 2 Se at 3.07 Å", "Ge": "6 La at 2.97 to 3.06 Å [octahedron]", "Se": "6 La at 3.07 Å [SeLa₆ octahedron]", "S1": "6 La (4 at 2.98 and 2 at 3.03 Å) [SLa₆ octahedron]", "S2": "6 La (1 at 3.00, 3 at 3.02 and 2 at 3.04 Å) [SLa₆ octahedron]"}, "lowest_mixture_of_other_formulas": [{"formula": "La3GeS2", "space_group": "Immm", "share_of_atoms": 0.75, "formation_energy_eV_per_atom": -2.019, "structure_is_by_analogy": true}, {"formula": "La3GeSe2", "space_group": "Immm", "share_of_atoms": 0.25, "formation_energy_eV_per_atom": -1.928, "structure_is_from": "OQMD"}], "energy_above_that_mixture_meV_per_atom": 24}, "notes_on_the_results": {"notes": ["Through its 3 S, La1 shares edges with 3 La, and corners with 9 La (La–S–La 90 to 180°). Through its 1 Se and 3 S, La2 shares edges with 5 La, and corners with 10 La (La–S/Se–La 89 to 180°). Through its 2 Se and 3 S, La3 shares edges with 8 La, and corners with 9 La (La–S/Se–La 89 to 180°). That count leaves out Ge.", "No lower state came from starting with parallel spins."], "on_the_method": {"known_error": "On compounds with a large volume per atom in our tests, it missed measured formation enthalpies by 0.06 eV per atom and volumes by 1.7% on average. Its competing phases and elements may have used any of our builds. Put on one zero, their energies agreed within 0.13 meV per atom in nine of ten, but about one magnetic run in fifty ended in another state."}}, "run_times": {"relaxation_and_ground_state": ["The learned potential PET-MAD, first guess at the structure, which DFT may not use (12 atoms): 16 s on 4 vCPUs (AMD EPYC).", "r²SCAN+rVV10 single point (12 atoms, 36 k-points, spin-polarised): 20 s on 4 vCPUs (AMD EPYC).", "r²SCAN+rVV10 single point, 4 runs (12 atoms): from 9 s (108 k-points, light settings) to 18 s (288 k-points) on 16 vCPUs (AMD EPYC), summing to 51 s.", "r²SCAN+rVV10 relaxation (12 atoms, 135 k-points, 5 steps): 19 s on 16 vCPUs (AMD EPYC).", "r²SCAN+rVV10 single point with band energies (12 atoms, 162 k-points, bands at 204 k-points): 16 s on 16 vCPUs (AMD EPYC).", "Together these used 25 vCPU-minutes."]}}